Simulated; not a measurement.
{"material": "amorphous SiO₂/largely crystalline HfO₂ with an oxide layer of 50% Mo and 50% Yb", "family": "dipole layers between amorphous silica and largely crystalline hafnia", "design": {"dopant": "Yb", "codopant": "Mo", "share": 50}, "added_cations_1e14_per_cm2": {"Mo": 3.63, "Yb": 3.63}, "method": "Learned potentials made this structure. NEP89 quenched the two films, and PET-MAD relaxed them, and then, with every mass set to 25 u, melted the middle of the stack at 5000 K, held it at 3200 K for 4.5 ps, cooled it to 1400 K in 9 ps and then to 100 K, and relaxed it. r²SCAN in VASP at 420 eV (PAW, Γ point, dipole correction) then relaxed it for up to 12 steps, towards 0.12 eV/Å. Atoms tagged 0 stayed where the potentials put them, and those tagged 2 moved as one body. A threshold shift is the vacuum step of a blank, which is the same stack with a layer of HfO₂, less this stack's. The learned potential is poor for open 4f shells, so it melted Lu in place of Yb, and only the DFT relaxation tells the two apart. There Yb is trivalent, with its 4f electrons held in the core, so their levels are left out of the gap. Our DFT code has no PAW file of Eu, Gd or Yb with 4f in the core, so VASP calculated these cells. The undoped ones are our DFT code's.", "check_against_measurements": "This method missed its check: for six elements, differences between mean shifts were 0.32 V off, where 0.25 was allowed and predicting no change gives 0.44. That supports a large change's direction, and not its size. The other quantities are unchecked. No measured shift was compared for Mo. No measured shift was compared for Yb.", "limits": "There is no silicon channel, gate metal or fixed charge, and the layer was put at the interface by hand. The potentials have no explicit long-range electrostatics. PET-MAD's energies favour large dipoles more than r²SCAN's do, so it probably exaggerates differences between layers. The slab's free faces can set its gap. The melt's height is fixed by an assumed volume for each oxide, which the added thickness mostly repeats.", "note": "This is one small glass. Its step scatters from glass to glass by 0.6 to 1.2 V, depending on the layer, so only the mean of many is a prediction. A state's shares are of its weight inside VASP's PAW spheres, and another division would give other shares.", "zero_of_the_shifts": "The blank only adds HfO₂ to HfO₂, which should shift nothing, yet its vacuum step lies 0.26 ± 0.05 V from that of the stack with no layer, for an unknown cause. So the zero of these shifts is unsure by about that much, and those from the blank were mostly more negative than the measured ones. This layer's mean shift is negative from the blank and positive from the stack with no layer, so the calculation doesn't show which way it moves a threshold.", "threshold_shift_of_all_cells_V": {"mean": -0.118, "standard_error": 0.078, "cells": 128, "mean_from_the_stack_with_no_layer": 0.147}, "r2SCAN": {"vacuum_step_hafnia_less_silica_eV": -0.269, "slab_gap_eV": 1.727, "highest_filled_state_shares": {"O": 0.9, "Si": 0.0, "Hf": 0.1, "Yb": 0.0, "Mo": 0.0}, "lowest_empty_state_shares": {"O": 0.22, "Si": 0.01, "Hf": 0.02, "Yb": 0.02, "Mo": 0.72}, "threshold_shift_V": -1.371, "largest_force_left_eV_per_angstrom": 0.315, "dopants": {"Mo": {"effective_coordination_number": 4.23, "oxygen_bond_angstrom": 1.815, "share_of_its_oxygens_on_Si": 0.11, "share_of_its_oxygens_on_Hf": 0.53}, "Yb": {"effective_coordination_number": 6.28, "oxygen_bond_angstrom": 2.247, "share_of_its_oxygens_on_Si": 0.45, "share_of_its_oxygens_on_Hf": 0.32}}, "Si_O_Si_bridges": 44, "oxygens_on_one_Si": 8, "O_O_bonds": 0}, "HSE06_on_that_structure": {"slab_gap_eV": 2.789}, "structure_from_the_learned_potentials": {"cell_angstrom": [10.5, 10.5, 30.0], "elements": "O O Si O Si O Si O O O O Si O Si O O Si O O O O O O Si O O O O Si O O O Si Si Si O O Si O O Si O Si O O Si Si O O Si O Si Si O Si Si O O O O O O O O O O O Si O O Si Si O O Hf Hf O O O Hf Hf O O O O Hf Hf O Hf O Hf Hf O O O O O O O Hf Hf O O O O O O O O O Hf Hf O O O Hf Hf O O Hf O Hf O O O O Hf O Hf Hf O Hf Hf O O O O O Hf O Hf O O O O O O Yb O O Yb Mo O Yb Mo Yb O O O O O O Mo O Mo O O O O O", "tags": "00001100111011010101000000110000100001011011001110101111010001100100101011122122111212212221211121221111211112211212122221222111222112221212122111111111111111111111111111", "positions_angstrom": [[2.664, 7.051, 7.526], [5.564, 3.476, 7.997], [6.219, 0.589, 7.027], [2.446, 10.055, 8.937], [1.325, 5.796, 13.145], [6.892, 10.463, 10.498], [6.163, 3.412, 6.497], [1.375, 8.033, 5.493], [9.734, 9.265, 13.004], [6.691, 6.85, 10.092], [0.368, 6.804, 12.15], [8.824, 4.387, 7.315], [2.473, 6.65, 13.78], [5.409, 2.713, 11.352], [7.292, 1.156, 8.139], [0.559, 5.242, 10.12], [5.41, 6.345, 6.004], [4.094, 7.084, 9.899], [6.736, 7.254, 5.694], [0.397, 9.872, 10.544], [0.376, 8.959, 7.745], [8.032, 5.595, 7.995], [9.531, 3.603, 8.555], [0.558, 3.048, 8.577], [3.46, 4.846, 8.576], [6.916, 9.828, 6.293], [5.56, 3.569, 12.723], [6.671, 2.569, 10.357], [0.179, 8.973, 6.146], [4.008, 6.889, 5.309], [3.392, 2.081, 8.598], [5.607, 4.732, 5.68], [0.754, 3.994, 11.126], [7.649, 8.38, 6.485], [3.836, 6.4, 8.453], [9.908, 4.815, 6.174], [5.872, 1.86, 6.03], [0.469, 10.008, 12.194], [5.21, 6.528, 7.602], [1.311, 7.691, 9.786], [9.267, 2.031, 11.841], [7.77, 8.082, 8.095], [5.357, 7.274, 10.905], [9.222, 7.05, 10.017], [9.162, 8.438, 5.847], [3.307, 0.58, 7.975], [7.929, 6.833, 9.065], [1.826, 9.633, 12.952], [9.859, 3.551, 11.838], [0.934, 4.253, 6.069], [1.777, 4.483, 12.279], [4.21, 3.451, 8.861], [7.477, 1.286, 9.75], [5.062, 1.188, 11.933], [1.099, 9.201, 9.212], [5.988, 10.242, 11.831], [0.987, 2.714, 5.447], [4.318, 3.467, 10.475], [1.383, 4.032, 7.598], [1.86, 5.415, 5.436], [4.829, 0.07, 7.723], [1.164, 2.838, 10.072], [8.978, 1.518, 10.315], [2.594, 0.757, 6.52], [7.766, 3.491, 6.515], [8.022, 1.934, 12.848], [0.278, 0.039, 5.64], [2.464, 6.873, 5.906], [5.29, 8.79, 11.535], [0.528, 1.597, 7.829], [0.225, 6.761, 10.509], [1.073, 1.298, 6.299], [6.379, 8.86, 17.29], [0.483, 7.928, 15.837], [8.477, 5.169, 20.678], [2.473, 8.714, 24.27], [1.003, 8.717, 22.876], [10.219, 4.045, 20.968], [8.974, 8.725, 22.669], [2.475, 1.712, 24.269], [6.02, 8.616, 20.422], [7.727, 9.924, 20.202], [3.271, 7.6, 16.65], [1.327, 10.465, 24.69], [6.64, 10.332, 13.289], [2.474, 5.21, 24.267], [10.391, 3.463, 23.154], [4.205, 5.833, 18.626], [7.728, 5.216, 24.254], [3.772, 6.963, 24.64], [5.137, 6.965, 23.164], [0.602, 9.513, 17.234], [3.771, 10.463, 24.645], [9.527, 5.583, 19.015], [7.652, 7.22, 20.417], [9.355, 2.37, 15.143], [8.974, 1.715, 22.672], [4.831, 3.408, 21.042], [1.006, 5.213, 22.871], [5.135, 10.464, 23.167], [4.012, 5.194, 20.591], [5.574, 6.208, 14.802], [5.228, 10.366, 21.11], [2.368, 10.152, 16.136], [3.72, 8.718, 22.684], [8.848, 1.879, 18.48], [2.519, 6.841, 20.5], [2.419, 4.152, 20.128], [10.44, 1.076, 12.499], [6.249, 8.716, 22.871], [5.138, 3.464, 23.164], [10.162, 2.071, 17.031], [1.484, 6.152, 18.156], [6.252, 1.713, 22.877], [0.116, 5.381, 14.159], [10.393, 6.965, 23.153], [2.005, 9.034, 20.829], [9.024, 6.968, 24.622], [6.581, 10.462, 24.689], [7.726, 8.716, 24.256], [8.977, 5.216, 22.669], [9.078, 4.343, 15.026], [1.327, 3.465, 24.691], [9.023, 10.467, 24.632], [3.723, 1.711, 22.683], [1.056, 0.882, 17.916], [9.213, 8.558, 20.239], [1.867, 8.719, 18.799], [7.729, 1.713, 24.26], [10.389, 10.467, 23.157], [3.772, 3.46, 24.64], [10.116, 6.354, 17.282], [7.716, 1.632, 20.02], [6.252, 5.216, 22.87], [6.582, 3.468, 24.685], [1.33, 6.962, 24.685], [5.164, 6.909, 21.118], [9.022, 3.466, 24.625], [0.95, 5.432, 20.076], [3.723, 5.21, 22.684], [4.246, 1.543, 20.322], [1.005, 1.716, 22.875], [6.583, 6.966, 24.684], [4.45, 8.451, 19.114], [7.921, 8.714, 14.94], [7.911, 6.0, 13.292], [5.97, 1.524, 19.309], [8.827, 0.354, 14.285], [4.226, 1.658, 15.526], [2.738, 0.242, 20.588], [2.734, 8.569, 14.577], [6.286, 5.348, 13.557], [6.933, 0.654, 15.693], [9.511, 7.458, 14.186], [3.209, 7.308, 18.338], [6.034, 1.918, 14.159], [10.363, 6.989, 21.065], [3.566, 1.7, 18.287], [9.753, 8.271, 18.284], [9.826, 0.128, 16.188], [7.484, 3.559, 20.516], [8.731, 6.222, 15.852], [6.42, 9.39, 15.678], [7.023, 3.924, 14.688], [2.872, 1.386, 16.685], [1.717, 2.603, 16.192], [5.352, 6.205, 12.136], [10.028, 4.222, 16.783], [0.138, 9.861, 20.894], [4.84, 9.079, 14.918]]}, "structure_after_r2SCAN": {"cell_angstrom": [10.5, 10.5, 30.0], "elements": "O O Si O Si O Si O O O O Si O Si O O Si O O O O O O Si O O O O Si O O O Si Si Si O O Si O O Si O Si O O Si Si O O Si O Si Si O Si Si O O O O O O O O O O O Si O O Si Si O O Hf Hf O O O Hf Hf O O O O Hf Hf O Hf O Hf Hf O O O O O O O Hf Hf O O O O O O O O O Hf Hf O O O Hf Hf O O Hf O Hf O O O O Hf O Hf Hf O Hf Hf O O O O O Hf O Hf O O O O O O Yb O O Yb Mo O Yb Mo Yb O O O O O O Mo O Mo O O O O O", "tags": "00001100111011010101000000110000100001011011001110101111010001100100101011122122111212212221211121221111211112211212122221222111222112221212122111111111111111111111111111", "positions_angstrom": [[2.664, 7.051, 7.526], [5.564, 3.476, 7.997], [6.219, 0.589, 7.027], [2.446, 10.055, 8.937], [1.425, 5.701, 13.095], [6.922, 10.379, 10.466], [6.163, 3.412, 6.497], [1.375, 8.033, 5.493], [9.722, 9.152, 12.904], [6.725, 6.835, 10.095], [0.44, 6.719, 12.113], [8.824, 4.387, 7.315], [2.627, 6.532, 13.642], [5.378, 2.61, 11.341], [7.292, 1.156, 8.139], [0.591, 5.172, 10.105], [5.41, 6.345, 6.004], [4.114, 7.054, 9.904], [6.736, 7.254, 5.694], [0.367, 9.809, 10.495], [0.376, 8.959, 7.745], [8.032, 5.595, 7.995], [9.531, 3.603, 8.555], [0.558, 3.048, 8.577], [3.46, 4.846, 8.576], [6.916, 9.828, 6.293], [5.534, 3.433, 12.729], [6.65, 2.491, 10.35], [0.179, 8.973, 6.146], [4.008, 6.889, 5.309], [3.392, 2.081, 8.598], [5.607, 4.732, 5.68], [0.791, 3.922, 11.117], [7.649, 8.38, 6.485], [3.836, 6.4, 8.453], [9.908, 4.815, 6.174], [5.872, 1.86, 6.03], [0.474, 9.91, 12.142], [5.21, 6.528, 7.602], [1.346, 7.648, 9.751], [9.295, 1.95, 11.816], [7.77, 8.082, 8.095], [5.379, 7.198, 10.918], [9.274, 7.007, 9.983], [9.162, 8.438, 5.847], [3.307, 0.58, 7.975], [7.952, 6.83, 9.065], [1.85, 9.502, 12.834], [9.907, 3.468, 11.85], [0.934, 4.253, 6.069], [1.857, 4.383, 12.226], [4.21, 3.451, 8.861], [7.489, 1.231, 9.75], [5.044, 1.067, 11.86], [1.117, 9.166, 9.196], [6.014, 10.167, 11.804], [0.987, 2.714, 5.447], [4.32, 3.429, 10.474], [1.383, 4.032, 7.598], [1.86, 5.415, 5.436], [4.829, 0.07, 7.723], [1.176, 2.778, 10.051], [9.0, 1.483, 10.274], [2.594, 0.757, 6.52], [7.766, 3.491, 6.515], [8.015, 1.844, 12.764], [0.278, 0.039, 5.64], [2.464, 6.873, 5.906], [5.307, 8.709, 11.56], [0.528, 1.597, 7.829], [0.274, 6.7, 10.476], [1.073, 1.298, 6.299], [6.578, 8.714, 17.607], [0.558, 7.778, 15.561], [8.619, 5.008, 20.307], [2.702, 8.504, 23.829], [1.232, 8.507, 22.435], [10.4, 3.783, 20.59], [9.202, 8.515, 22.228], [2.704, 1.502, 23.828], [6.193, 8.433, 19.832], [7.935, 9.761, 19.927], [3.306, 7.401, 16.328], [1.556, 10.255, 24.249], [6.676, 10.262, 13.258], [2.703, 5.0, 23.826], [10.62, 3.253, 22.713], [4.399, 5.653, 18.218], [7.956, 5.005, 23.813], [4.001, 6.753, 24.198], [5.366, 6.754, 22.723], [0.699, 9.326, 16.969], [4.0, 10.253, 24.204], [9.709, 5.339, 18.69], [7.839, 7.032, 19.999], [9.332, 2.21, 14.986], [9.203, 1.504, 22.231], [5.037, 3.221, 20.64], [1.235, 5.003, 22.43], [5.364, 10.254, 22.725], [4.217, 4.992, 20.178], [5.649, 6.076, 14.775], [5.406, 10.114, 20.675], [2.426, 9.976, 15.863], [3.948, 8.508, 22.243], [9.046, 1.706, 18.274], [2.686, 6.569, 20.126], [2.637, 3.928, 19.711], [10.452, 0.971, 12.465], [6.478, 8.505, 22.429], [5.367, 3.253, 22.722], [10.272, 1.92, 16.795], [1.622, 5.9, 17.826], [6.48, 1.502, 22.436], [0.208, 5.28, 14.088], [10.621, 6.754, 22.711], [2.275, 8.84, 20.415], [9.253, 6.757, 24.181], [6.81, 10.252, 24.247], [7.955, 8.506, 23.814], [9.206, 5.006, 22.228], [9.127, 4.187, 14.846], [1.556, 3.254, 24.249], [9.251, 10.257, 24.191], [3.952, 1.501, 22.242], [1.2, 0.705, 17.631], [9.389, 8.394, 19.96], [1.891, 8.486, 18.463], [7.958, 1.503, 23.819], [10.618, 10.257, 22.716], [4.0, 3.25, 24.198], [10.247, 6.189, 17.023], [7.903, 1.445, 19.8], [6.48, 5.005, 22.428], [6.811, 3.258, 24.244], [1.558, 6.752, 24.244], [5.375, 6.717, 20.659], [9.251, 3.256, 24.184], [1.121, 5.153, 19.759], [3.952, 5.0, 22.242], [4.447, 1.349, 19.961], [1.234, 1.505, 22.434], [6.812, 6.756, 24.242], [4.337, 8.298, 18.88], [7.958, 8.571, 14.994], [7.97, 5.793, 13.192], [6.191, 1.342, 18.999], [8.805, 0.208, 14.191], [4.227, 1.45, 15.241], [2.916, 0.077, 20.196], [2.897, 8.449, 14.409], [6.321, 5.191, 13.517], [6.985, 0.502, 15.746], [9.529, 7.317, 14.043], [3.271, 7.043, 18.018], [6.066, 1.794, 14.162], [10.535, 6.757, 20.667], [3.721, 1.552, 17.977], [9.854, 8.062, 17.971], [9.889, -0.022, 16.004], [7.659, 3.386, 20.204], [8.783, 6.045, 15.685], [6.576, 9.247, 15.923], [7.051, 3.779, 14.636], [2.888, 1.228, 16.452], [1.78, 2.498, 15.958], [5.394, 6.088, 12.1], [10.125, 4.037, 16.529], [0.366, 9.666, 20.514], [5.045, 8.944, 15.12]]}, "run_times": ["melt and quench of 2 cells with the learned potential PET-MAD, 64 runs (170 atoms): 2,215 to 4,688 s each on 4 vCPUs (AMD EPYC, Intel Xeon).", "r²SCAN relaxation in VASP, 128 runs (170 atoms): 1,305 to 7,396 s each on 16 vCPUs (AMD EPYC, Intel Xeon).", "HSE06 single point in VASP, 4 runs (170 atoms): 1,923 to 3,424 s each on 16 vCPUs (AMD EPYC, Intel Xeon)."]}